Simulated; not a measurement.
{"film": "amorphous In–Ga–Zn oxide (In:Ga:Zn = 1:2:1)", "defect": "an oxygen vacancy", "series": "Oxygen vacancies in amorphous In–Ga–Zn oxide (In:Ga:Zn = 1:2:1), from site to site", "method": "Plane-wave PAW DFT in our DFT code, at the one k-point (¼, ¼, ¼) and at the film's own fixed lattice. r²SCAN found the structures, with the middle of a smooth cutoff at 330 eV in the searches and then at 540 eV. HSE06, DD-PBE0 and HISS are single points at those structures, at 510 eV. DD-PBE0 has 1/ε∞ = 0.287 of exact exchange, by the film's calculated ε∞, and HISS is a double range-separated hybrid. An even number of electrons was relaxed without spin, and then tested for a lower magnetic state in r²SCAN, but in the hybrids only at saddles with a narrow gap. \"HSE06, relaxed\" is no single point, but has each structure converged again in HSE06. At each charge DFT relaxed starting structures about the site, and for a full shell that stayed there a learned potential proposed more. The lowest form at the site was taken, which needn't be the lowest in the cell. Where hops were searched, it then settled, step by step, into any lower minimum that it reaches with its electrons kept, either over less than 0.2 eV or, if that minimum is no hop away, by a way no higher than its lowest hop. Values are for the settled form unless they say otherwise. A vacancy lies at that O site of the perfect film which is left over when all O are matched to those by the least movement, so it can move while trapped electrons stay on some of the same metals. An ionised one often settles at another site, and its main level then includes that move. Annealing, which wasn't done, would let an ionised one find lower sites and the glass close up further about it, and so raise its levels. A formation energy has the Fermi level at the conduction edge, counts O from ½O₂ and H from ½H₂ at rest, and has Kumagai and Oba's correction for a charge's images. A level (q/q′) is the Fermi level at which those charges tie. Levels are counted from the same method's conduction edge in the perfect cell, with its atoms at rest, so a negative one is in the gap and a positive one in the band. That edge is at Γ, from a 2×2×2 mesh. Electrons that spread over more than a quarter of the atoms are the band's, and give no value. Atoms' shares and charges, lengths and harmonic wavenumbers are r²SCAN's. A free energy adds the ideal gas and three modes for each atom that comes or goes, and no other change in the film's vibrations or edges. To see whether the glass itself had relaxed, each full shell's form was undone, with any missing O put back in the best of up to 25 holes. A form one hop away wasn't, and may include such a gain. It's the end of one of the lowest few hops, and others may end lower. In, Ga and Zn count as bonded to O within 2.65, 2.35 and 2.5 Å, and to H within 2.45, 2.2 and 2.25. A bond to O is broken or made if it passes that by 0.15 Å on both sides. Coordinates are in Å from the O, the vacant site, the H or the middle of two H.", "film's_making": "The film is modelled by 8 cubic, periodic and stoichiometric cells of 171 atoms, with no surface and no hydrogen of their own. A learned potential cooled each from a melt, at 10 K/ps from 1,900 to 700 K, at no pressure. r²SCAN relaxed the cells to zero pressure, though a cube keeps a shear stress of about 1 GPa, and aged them: it put a vacancy (neutral, and +2) or a proton at each O, or a hydride beside each metal atom, relaxed, undid that and relaxed again, and kept any form that was over 0.04 eV lower with no O–O or metal–metal bond. A wider search can still find lower ones. A sputtered or ALD film isn't made so, and its structure may differ.", "known_errors": "At 34 sites r²SCAN's search was repeated with twice the effort and another seed. Of their 60 forms, 49 kept their energy within 0.05 eV. Seven came out lower, by up to 0.4 eV (about 30% of r²SCAN's gap), and four higher, by up to 0.75. Forms in five compositions were relaxed again in cells eight times as large, in r²SCAN at the lower cutoff and with no new search. Some bare vacancies then gave their electrons to the band, and fell by 0.4 to 1.5 eV (30% of r²SCAN's gap or more), so the small cell can hold forms that a film wouldn't. They were all three neutral ones whose filled level lay within 0.3 eV of the conduction edge, three of 13 from there to 0.7, and seven of nine at +1 within 0.6, but none of 13 deeper forms. With electrons kept at the defect, 39 levels moved by 0.05 eV (root mean square; 4% of that gap), and 81 formation energies by 0.06, but 20 others, in which more than five atoms move over 0.5 Å, by 0.18 (15%). At the same structures, 16 r²SCAN levels differed in VASP by 0.04 eV, and 40 formation energies by 0.07 (root mean squares; 3 and 5% of the gap). From each method's conduction edge, 29 levels lay on average 0.57 eV higher in r²SCAN than in the RPA with G₀W₀'s edge, and 0.40 higher in HSE06 (19 and 14% of G₀W₀'s gap). DD-PBE0's and HISS's differed from the RPA's by 2 and 5% of it (root mean squares), though their gaps are 17% wider. Where the ionised vacancy barely stays at its site, how far it settles depends on the search. ", "lab_check": "We found no measured thermodynamic level or formation energy of this defect in an amorphous film, so those and their trends with composition are unchecked. In crystalline ZnO, each method makes the vacancy deep, with no stable +1 charge, as is observed. Its filled level's depth there was 32% (1.0 eV) less than its absorption peak's energy in HSE06, which misses our bar of 0.8 eV, and 9 to 11% less in DD-PBE0 and HISS. With no bar set, 53 neutral vacancies' filled levels in amorphous InGaZnO₄ were compared with the mean optical depths of states in two sorts of transistor, which were put down to vacancies only by comparison with DFT. On average HSE06's were 17 and 31% too shallow, DD-PBE0's 36 and 13% too deep, and HISS's within 15%. HSE06's gap of amorphous InGaZnO₄ is 21% under measured ones, and DD-PBE0's and HISS's are 8 to 9% over.", "cell": {"atoms": "In18 Ga36 Zn18 O99", "side_Å": 12.86, "film's_density_g/cm³": 5.66}, "site": "cell 1, site 132 (InGa2Zn), an O that was chosen at random, apart from its cell's others", "that_O_in_the_perfect_film": {"its_metals_(and_how_many_O_each_has)": "Ga at 1.84 Å (4 O), Ga at 1.93 Å (5 O), In at 2.10 Å (5 O), Zn at 2.30 Å (5 O)", "Bader_charge_e": -1.32, "electron's_potential_energy_over_the_mean_at_O_eV": -0.26, "atoms_within_3.5_Å_xyz": "O 0.00 0.00 0.00; Ga 1.52 -0.50 0.92; Ga -1.66 0.19 0.97; In -0.02 -0.88 -1.90; Zn 0.01 2.15 -0.80; O -1.75 1.87 0.13; O 1.29 0.61 2.34; O 0.15 1.24 -2.60; O 1.79 -2.27 0.64; O -1.12 -1.35 2.39; O -0.56 -2.74 -1.04; O -1.98 -0.57 -2.50; O 1.98 2.55 -0.54; O 3.25 0.21 0.55; O -3.27 -0.65 0.35; O -1.93 0.99 2.64; O 1.79 -1.72 -2.38"}, "cell's_gap_eV": {"r²SCAN": 1.49, "HSE06": 2.67, "DD-PBE0": 3.74, "HISS": 3.58, "HSE06, relaxed": 2.74}, "calculated_static_permittivity_in_the_correction": 12.2, "charges": [{"charge": "+2", "starting_structures": "30, of which 5 went to another place or bonding", "has_settled_at_another_O_site": {"its_metals_(and_how_many_O_each_has)": "Ga at 1.87 Å (5 O), Ga at 1.88 Å (5 O), Zn at 2.01 Å (5 O)", "Bader_charge_e": -1.31, "electron's_potential_energy_over_the_mean_at_O_eV": 0.9}, "from_the_chosen_site_Å": 2.57, "film's_change": {"furthest_move": "O by 2.35 Å", "move_over_0.5_Å": "2 O", "bonds_broken": "1 In–O and 1 Ga–O", "bonds_made": "1 In–O and 1 Ga–O"}, "atoms_within_3.5_Å_xyz": "O 0.55 1.74 -0.50; Zn 1.90 0.39 -1.11; Ga -1.30 1.66 -0.83; Ga 0.16 -2.10 0.95; O 1.62 -1.67 -0.15; O -0.19 -0.89 2.33; O -1.39 0.61 -2.32; O -1.50 -2.46 0.18; Ga 0.19 0.84 2.90; O -2.85 1.17 0.04; Ga 1.32 2.84 0.85; O 1.68 1.71 2.24; O -1.30 1.84 2.46; O 1.91 -0.63 -2.78", "formation_energy_eV": {"r²SCAN": 2.27, "HSE06": 2.44, "DD-PBE0": 3.36, "HISS": 3.34, "HSE06, relaxed": 2.51}, "of_which_the_images'_correction_in_r²SCAN_eV": 0.49, "formation_energy_at_the_chosen_site,_before_it_settles_eV": {"r²SCAN": 3.63, "HSE06": 3.89, "DD-PBE0": 4.85, "HISS": 5.01, "HSE06, relaxed": 3.96}}, {"charge": "+1", "starting_structures": "2, of which 1 gave electrons to the conduction band", "trapped_electrons": {"of_the_highest_filled_level": "Ga with 3 O has 23% (and gains 0.43 e), In with 4 O has 16% (and gains 0.30 e)", "closest_of_those_metals": "Ga–In at 2.87 Å, against 3.24 in the perfect film"}, "film's_change": {"furthest_move": "Zn by 0.57 Å", "move_over_0.5_Å": "1 Zn and 3 O", "bonds_broken": "1 Ga–O and 1 Zn–O", "bonds_made": "1 Ga–O and 1 Zn–O"}, "trapped_electrons'_Kohn–Sham_level_eV": {"r²SCAN": -1.22, "HSE06": -1.92, "DD-PBE0": -2.91, "HISS": -2.62, "HSE06, relaxed": -1.88}, "formation_energy_eV": {"r²SCAN": 4.05, "HSE06": 4.14, "DD-PBE0": 4.66, "HISS": 4.94, "HSE06, relaxed": 4.16}, "of_which_the_images'_correction_in_r²SCAN_eV": 0.13}, {"charge": "0", "starting_structures": "30, of which 9 gave electrons to the conduction band", "trapped_electrons": {"of_the_highest_filled_level": "Ga with 3 O has 20% (and gains 0.63 e), In with 4 O has 16% (and gains 0.52 e)", "closest_of_those_metals": "Ga–In at 2.56 Å, against 3.24 in the perfect film"}, "film's_change": {"furthest_move": "O by 0.51 Å", "move_over_0.5_Å": "1 O", "bonds_broken": "1 Ga–O", "bonds_made": "1 Ga–O"}, "atoms_within_3.5_Å_xyz": "Ga 1.46 -0.41 0.60; In 0.10 -0.76 -1.54; Ga -1.79 0.05 1.07; O -1.51 1.52 0.00; O 1.14 0.63 2.10; Zn 0.13 2.29 -0.92; O -0.99 -1.35 2.05; O 0.15 1.29 -2.63; O -0.55 -2.74 -0.95; O 1.86 -2.24 0.66; O -1.84 -0.65 -2.40; O 2.03 2.58 -0.58; O 3.29 0.25 0.56; O 1.74 -1.82 -2.37; O -3.39 -0.65 0.34", "trapped_electrons'_Kohn–Sham_level_eV": {"r²SCAN": -0.88, "HSE06": -1.54, "DD-PBE0": -2.49, "HISS": -2.11, "HSE06, relaxed": -1.59}, "formation_energy_eV": {"r²SCAN": 3.4, "HSE06": 3.16, "DD-PBE0": 3.23, "HISS": 3.52, "HSE06, relaxed": 3.16}}], "level_(+2/0)_from_the_conduction_edge_eV": {"r²SCAN": 0.57, "HSE06": 0.36, "DD-PBE0": -0.07, "HISS": 0.09, "HSE06, relaxed": 0.33}, "stable_charge_at_the_conduction_edge,_before_any_hop": {"r²SCAN": "+2", "HSE06": "+2", "DD-PBE0": "0", "HISS": "+2", "HSE06, relaxed": "+2"}, "those_methods_agree_on_it": false, "levels_with_every_charge_at_the_chosen_site_eV": {"(+2/0)": {"r²SCAN": -0.11, "HSE06": -0.37, "DD-PBE0": -0.81, "HISS": -0.74, "HSE06, relaxed": -0.4}, "(+2/+1)": {"r²SCAN": 0.42, "HSE06": 0.24, "DD-PBE0": -0.19, "HISS": -0.08, "HSE06, relaxed": 0.21}, "(+1/0)": {"r²SCAN": -0.65, "HSE06": -0.98, "DD-PBE0": -1.44, "HISS": -1.41, "HSE06, relaxed": -1.0}}, "correlation_energy_U_there,_the_second_electron's_level_less_the_first's_eV": {"r²SCAN": -1.07, "HSE06": -1.22, "DD-PBE0": -1.25, "HISS": -1.33, "HSE06, relaxed": -1.21}, "notes": ["At charge +1, the program warns of unconfirmed_state in HSE06, DD-PBE0, HISS and relaxed HSE06."], "note_on_the_runs": "A run of rough relaxations has up to four, with the time of all and the steps of the longest.", "run_times": ["rough r²SCAN relaxations of a search, in our DFT code, 35 runs (170 to 171 atoms): 60 to 716 s each on 8 vCPUs (AMD EPYC).", "relaxations with a learned potential, and not DFT, 2 runs (170 atoms): 3 to 4 s each on one shared H100.", "r²SCAN relaxation and single point, in our DFT code, 4 runs (170 atoms): 238 to 538 s each on 8 vCPUs (AMD EPYC, Intel Xeon).", "single points in HSE06, DD-PBE0, HISS, with the search for lower states, in our DFT code, 5 runs (170 to 171 atoms): 39 to 197 s each on one H200.", "HSE06 relaxation and single point, in our DFT code, 5 runs (170 to 171 atoms): 20 to 81 s each on one H200.", "the molecule O₂ in each method, in our DFT code (2 atoms): 88 s on one H200.", "r²SCAN force constants by finite differences, in our DFT code (171 atoms): 257 s on 8 vCPUs (AMD EPYC).", "r²SCAN relaxation and single point, in our DFT code (171 atoms): 17 s on one H200.", "single points in r²SCAN, HSE06, DD-PBE0, HISS, with the search for lower states, in our DFT code (171 atoms): 133 s on one H200.", "single points in HSE06, with the search for lower states, in our DFT code (171 atoms): 36 s on one H200."]}